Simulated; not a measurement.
{"formula": "CaPd5Si3", "space_group": "Pnma", "property": "relaxed structure and formation energy", "method": {"name": "r²SCAN", "program": "dft", "known_error": "On alloys and other crystals with few anions or none in our tests, it missed measured formation enthalpies by 0.05 eV per atom and volumes by 1.5% on average. Its competing phases and elements may have used any of our builds. Put on one zero, their energies agreed within 0.13 meV per atom in nine of ten, but about one magnetic run in fifty ended in another state."}, "notes": ["A learned potential took the relaxation's first steps, and DFT finished it. No distortion of lower symmetry was looked for, except any that an order of spins or orbitals brings, so the crystal may be unstable against one.", "The hull is built from a list of measured and predicted phases of these elements, in the same method. Most of those were relaxed by a learned potential and then loosely by DFT, which in a few left the potential's cell as it was.", "In our tests the cohesive energies of 22 transition metals missed by 0.4 eV per atom on average, and a compound carries its elements' errors in proportion.", "The states at the Fermi level are averaged over about 0.1 eV.", "A label such as Pd1 counts that element's sites, in the structure's order.", "The formation energy is relative to fcc Ca, fcc Pd (ferromagnetic in r²SCAN, unlike the real metal; the moments lower that metal by about 10 meV per Pd atom) and diamond Si.", "Our list of phases has no other structure of this formula, so none was compared."], "structure": {"cell": {"a": 19.531, "b": 3.994, "c": 7.297}, "sites": [["Ca", "4c", 0.1429, 0.25, 0.1238], ["Pd", "4c", 0.0122, 0.25, 0.3776], ["Pd", "4c", 0.1162, 0.25, 0.6465], ["Pd", "4c", 0.297, 0.25, 0.9377], ["Pd", "4c", 0.2993, 0.25, 0.332], ["Pd", "4c", 0.4927, 0.25, 0.6263], ["Si", "4c", 0.2395, 0.25, 0.6343], ["Si", "4c", 0.4164, 0.25, 0.9071], ["Si", "4c", 0.4236, 0.25, 0.3501]], "relaxed_in": "r²SCAN", "before_relaxation": {"source": "a guess, made by putting other elements into another crystal's structure, and relaxing or resizing it with learned potentials", "space_group": "Pnma", "cell": {"a": 19.675, "b": 3.997, "c": 7.249}, "sites": [["Ca", "4c", 0.1416, 0.25, 0.1239], ["Pd", "4c", 0.0129, 0.25, 0.3776], ["Pd", "4c", 0.117, 0.25, 0.6451], ["Pd", "4c", 0.2966, 0.25, 0.9364], ["Pd", "4c", 0.2993, 0.25, 0.3309], ["Pd", "4c", 0.4919, 0.25, 0.6264], ["Si", "4c", 0.2395, 0.25, 0.6333], ["Si", "4c", 0.4162, 0.25, 0.9117], ["Si", "4c", 0.4235, 0.25, 0.3465]]}}, "values": {"formation_energy_eV_per_atom": -0.775, "energy_above_hull_meV_per_atom": 0, "cohesive_energy_eV_per_atom": 4.84, "band_gap_eV": 0.0, "states_at_fermi_level_per_eV_per_atom": 0.36, "unenhanced_sommerfeld_coefficient_mJ_per_K2_per_mol_of_atoms": 0.85, "density_g_per_cm3": 7.66, "volume_Å3_per_atom": 15.81, "magnetic_order": "none", "dimensions_of_bonding": 3, "is_polar": false, "nearest_neighbours_Å": {"Pd–Si": 2.34, "Ca–Si": 3.04}, "neighbours": {"Ca": "6 Si (2 at 3.04, 2 at 3.10 and 2 at 3.11 Å) and 11 Pd at 3.13 to 3.52 Å", "Pd1": "4 Si (1 at 2.40 and 3 at 2.44 Å), 5 Pd (2 at 2.71, 2 at 2.72 and 1 at 2.82 Å) and 1 Ca at 3.15 Å", "Pd2": "5 Si (1 at 2.41, 2 at 2.61 and 2 at 2.73 Å), 8 Pd at 2.82 to 3.21 Å and 1 Ca at 3.52 Å", "Pd3": "4 Si (1 at 2.34, 1 at 2.48 and 2 at 2.56 Å), 5 Pd (2 at 2.85, 1 at 2.88 and 2 at 3.03 Å) and 3 Ca (2 at 3.26 and 1 at 3.30 Å)", "Pd4 and Pd5": "4 Si at 2.43 to 2.59 Å, 5 Pd at 2.71 to 2.93 Å and 3 Ca at 3.13 to 3.45 Å", "Si1, Si2 and Si3": "7 Pd at 2.34 to 2.73 Å and 2 Ca at 3.04 to 3.11 Å"}, "shortest_distances_of_other_pairs_Å": {"Si–Si": 3.24, "Ca–Ca": 3.99}, "lowest_mixture_of_other_formulas": [{"formula": "Ca2Pd12Si7", "space_group": "P-3", "share_of_atoms": 0.778, "formation_energy_eV_per_atom": -0.764, "structure_is_from": "Alexandria"}, {"formula": "CaPd3Si2", "space_group": "Imm2", "share_of_atoms": 0.222, "formation_energy_eV_per_atom": -0.814, "structure_is_by_analogy": true}], "energy_above_that_mixture_meV_per_atom": 0}, "notes_on_the_results": {"notes": ["The relaxed crystal is itself among the listed phases, one built by analogy with a form of CaPd₅Ge₃.", "No lower state came from starting with parallel spins."]}, "run_times": {"relaxation_and_ground_state": ["The learned potential PET-MAD, first guess at the structure, which DFT may not use (36 atoms): 10 s on 4 vCPUs (AMD EPYC).", "r²SCAN single point, 5 runs (36 atoms): from 15 s (18 k-points, spin-polarised) to 57 s (160 k-points) on 16 vCPUs (Intel Xeon), summing to 3.3 min.", "r²SCAN relaxation, 2 runs (36 atoms, 5 steps): 61 s (80 k-points) and 1.9 min (160 k-points) on 16 vCPUs (Intel Xeon).", "r²SCAN single point with band energies (36 atoms, 100 k-points, bands at 105 k-points): 98 s on 16 vCPUs (Intel Xeon).", "Together these used 2.1 vCPU-hours."]}}